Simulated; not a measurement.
{"formula": "RbSmSe2", "space_group": "R-3m", "property": "large polarons", "method": {"name": "r²SCAN+rVV10, by Fröhlich's model and Feynman's solution of it, from the band masses, the Born charges and the vibrations at Γ, with the response to a field in r²SCAN", "program": "our DFT code", "known_error": "In our tests on six simple semiconductors and halides, the electrons' coupling lay within 20% of the value that follows from measurements in five (listed by Devreese, arXiv:cond-mat/0004497) and was half of it in CuCl (whose measured phonon we took from memory), and holes, edges of d or f bands and compounds of Pb, Bi or Po weren't tested; none of those tests used our PAW files with 4f in the core."}, "notes": ["Spin–orbit coupling is left out. Where an edge is made of the levels of Se, other than s levels, it can change that carrier's mass severalfold, and the other values change with the mass.", "With 4f held in the core, the band edges are those of the other electrons, and the real crystal may have a 4f level between them.", "Masses are in electron masses, at the polar phonons' energy from each band edge, and α is the Fröhlich coupling. The model leaves out short-range forces, which can trap a carrier whatever its α.", "Here k is in the reciprocal vectors of the cell that is given.", "The remaining notes are on the crystal's structure and ground state.", "Sm is calculated as trivalent, with its 4f electrons held in the core, so their moment and levels are left out. Its PAW file is pslibrary's, regenerated with an added f projector that was set by agreement with VASP.", "Sm's empty 4f level may really lie below the conduction band, and narrow the gap.", "The gap in r²SCAN+rVV10 is usually too narrow, unless a real 4f level lies inside it."], "values": {"electron_frohlich_coupling": 2.04, "electron_polaron_binding_meV": 49, "electron_polaron_mass_m_e": 0.8, "hole_frohlich_coupling": 2.24, "hole_polaron_binding_meV": 54, "hole_polaron_mass_m_e": 1.0, "mean_longitudinal_polar_phonon_meV": 24}, "structure": {"cell": {"a": 4.277, "c": 23.718}, "sites": [["Rb", "3a", 0, 0, 0], ["Sm", "3b", 0, 0, 0.5], ["Se", "6c", 0, 0, 0.2337]], "relaxed_in": "r²SCAN+rVV10", "starting_structure": "a measured one from the Crystallography Open Database"}, "ground_state": {"method": "r²SCAN+rVV10", "program": "our DFT code", "energy_above_hull_meV_per_atom": 0, "magnetic_order_without_4f_moments": "none"}, "notes_on_the_results": {"notes": ["ε∞ is 5.04 and ε₀ is 11.9, and 1/ε∞ − 1/ε₀, as a mean over directions, is 0.112. The longitudinal polar modes that screen most lie between 20 and 25 meV.", "Electrons, at the zone-boundary point k = (0, 0.5, 1): the conductivity mass is 0.50, and α uses ⟨√m⟩² = 0.57. Summed over the polar modes, α is 2.04, and with a mean phonon of 23 meV the length √(ħ/2mω) is 16.9 Å. The polaron is bound by 49.1 meV, and its mass is 0.80. With the band's anisotropy, the coupling is taken to add to the polaron's mass as α = 2.34 would in a round band. By direction and band, the masses run from about 0.30 to 1.7 or more, so one mass stands for them only roughly.", "Holes, at Γ: the conductivity mass is 0.63, and α uses ⟨√m⟩² = 0.68, over 2 bands. Summed over the polar modes, α is 2.24, and with a mean phonon of 23 meV the length √(ħ/2mω) is 15.4 Å. The polaron is bound by 53.9 meV, and its mass is 1.0. With the band's anisotropy, the coupling is taken to add to the polaron's mass as α = 2.58 would in a round band. The bands' mixing, which is left out, would make the polaron heavier. By direction and band, the masses run from about 0.22 to 2.7 or more, so one mass stands for them only roughly."]}, "run_times": {"this_property": ["Our DFT code, r²SCAN+rVV10 finite-difference Γ-point phonons with their ground state (4 atoms, 196 k-points): 94 s on 16 vCPUs (AMD EPYC).", "Our DFT code, r²SCAN DFPT permittivity and Born charges with their ground state (4 atoms, 196 k-points, 256-point k-mesh for the field's response in a reduced basis, 672-point k-mesh for the sum of the electric susceptibility): 3.1 min on 4 vCPUs (AMD EPYC).", "Our DFT code, r²SCAN+rVV10 single point with band energies, 2 runs (4 atoms, 81 k-points): 7 s (bands at 56 k-points) and 8 s (bands at 98 k-points) on 4 vCPUs (AMD EPYC).", "Together these used 39 vCPU-minutes."]}}